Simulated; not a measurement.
{"material": "amorphous SiO₂/largely crystalline HfO₂ with an oxide layer of 50% Lu and 50% Pa", "family": "dipole layers between amorphous silica and largely crystalline hafnia", "design": {"dopant": "Lu", "codopant": "Pa", "share": 50}, "added_cations_1e14_per_cm2": {"Lu": 3.63, "Pa": 3.63}, "method": "Learned potentials made this structure. NEP89 quenched the two films, and PET-MAD relaxed them, and then, with every mass set to 25 u, melted the middle of the stack at 5000 K, held it at 3200 K for 4.5 ps, cooled it to 1400 K in 9 ps and then to 100 K, and relaxed it. r²SCAN at 500 eV (PAW, Γ point, dipole correction) then relaxed it for up to 12 steps, towards 0.12 eV/Å. Atoms tagged 0 stayed where the potentials put them, and those tagged 2 moved as one body. The undoped stacks' and crystalline oxides' values were calculated beforehand in the DFT code, with the same PAW files. A threshold shift is the vacuum step of a blank, which is the same stack with a layer of HfO₂, less this stack's.", "check_against_measurements": "This method missed its check: for six elements, differences between mean shifts were 0.32 V off, where 0.25 was allowed and predicting no change gives 0.44. That supports a large change's direction, and not its size. The other quantities are unchecked. No measured shift was compared for Lu. No measured shift was compared for Pa.", "limits": "There is no silicon channel, gate metal or fixed charge, and the layer was put at the interface by hand. The potentials have no explicit long-range electrostatics. PET-MAD's energies favour large dipoles more than r²SCAN's do, so it probably exaggerates differences between layers. The slab's free faces can set its gap. The melt's height is fixed by an assumed volume for each oxide, which the added thickness mostly repeats.", "note": "This is one small glass. Its step scatters from glass to glass by 0.6 to 1.2 V, depending on the layer, so only the mean of many is a prediction. A state's shares are as the DFT code divides it among the atoms, and another division would give other shares.", "zero_of_the_shifts": "The blank only adds HfO₂ to HfO₂, which should shift nothing, yet its vacuum step lies 0.26 ± 0.05 V from that of the stack with no layer, for an unknown cause. So the zero of these shifts is unsure by about that much, and those from the blank were mostly more negative than the measured ones.", "threshold_shift_of_all_cells_V": {"mean": 0.011, "standard_error": 0.061, "cells": 128, "mean_from_the_stack_with_no_layer": 0.276}, "r2SCAN": {"vacuum_step_hafnia_less_silica_eV": -0.877, "slab_gap_eV": 2.138, "highest_filled_state_shares": {"O": 0.96, "Si": 0.0, "Hf": 0.04, "Pa": 0.0, "Lu": 0.0}, "lowest_empty_state_shares": {"O": 0.09, "Si": 0.0, "Hf": 0.0, "Pa": 0.91, "Lu": 0.0}, "threshold_shift_V": -0.489, "largest_force_left_eV_per_angstrom": 0.064, "dopants": {"Lu": {"effective_coordination_number": 5.59, "oxygen_bond_angstrom": 2.206, "share_of_its_oxygens_on_Si": 0.41, "share_of_its_oxygens_on_Hf": 0.68}, "Pa": {"effective_coordination_number": 5.19, "oxygen_bond_angstrom": 2.172, "share_of_its_oxygens_on_Si": 0.5, "share_of_its_oxygens_on_Hf": 0.5}}, "Si_O_Si_bridges": 39, "oxygens_on_one_Si": 18, "O_O_bonds": 0}, "structure_from_the_learned_potentials": {"cell_angstrom": [10.5, 10.5, 30.0], "elements": "O O O O O Si Si O Si Si Si Si O O O O O O Si O O O Si O Si Si O Si Si O O O O O O Si O O O O Si O O O O Si Si Si O O O Si Si Si O O O O O O O Si O O O Si O O Si Si O O Hf O O O Hf Hf O O O O Hf O O Hf O O Hf O Hf O O O Hf O O O O O Hf Hf O O O O O O O Hf O O O O O O O Hf Hf Hf Hf O O O O O Hf O O Hf Hf O O Hf Hf O O Hf Hf O Hf Hf O O O O O O O Pa O O Pa Lu Pa O Lu Lu O O O O Pa Lu O O O O", "tags": "000111011101001011000011101100111010001100010100101011000010011110001111122112112121112111222211122221122222211211121122211122222212112112111221111111111111111111111111", "positions_angstrom": [[0.65, 7.372, 8.901], [7.923, 1.244, 9.13], [8.606, 9.774, 6.117], [1.139, 1.687, 11.65], [2.957, 8.198, 11.876], [7.547, 6.825, 10.368], [7.054, 9.508, 6.56], [6.158, 7.248, 11.165], [8.23, 2.817, 9.453], [7.294, 4.123, 11.726], [3.577, 5.791, 7.492], [4.994, 9.804, 14.242], [9.646, 9.429, 8.425], [1.666, 3.479, 5.565], [8.828, 7.853, 10.386], [0.365, 2.667, 7.663], [2.318, 5.99, 13.626], [0.528, 7.365, 12.24], [6.63, 6.561, 7.295], [2.725, 1.775, 7.186], [2.504, 6.864, 6.893], [7.392, 6.573, 8.74], [9.749, 6.452, 15.048], [10.242, 5.533, 13.744], [5.03, 3.23, 13.219], [6.426, 0.661, 8.867], [5.687, 0.321, 10.225], [0.962, 5.892, 12.702], [10.016, 9.482, 6.856], [9.395, 3.806, 5.792], [9.554, 2.882, 10.295], [8.007, 5.505, 11.238], [5.036, 9.93, 12.617], [0.58, 0.2, 6.674], [5.483, 1.931, 12.306], [1.262, 1.297, 7.676], [8.175, 3.65, 8.105], [7.003, 2.709, 5.866], [6.95, 3.321, 10.356], [3.777, 5.3, 11.241], [0.353, 3.848, 6.516], [1.536, 0.612, 9.105], [5.041, 6.431, 7.584], [3.34, 0.805, 11.154], [3.737, 4.37, 6.746], [2.774, 10.401, 16.27], [5.783, 1.675, 6.175], [3.136, 2.977, 6.181], [5.82, 3.029, 14.614], [4.432, 2.27, 5.448], [1.644, 6.178, 18.552], [7.929, 3.869, 6.519], [2.558, 4.697, 10.338], [1.396, 8.693, 11.975], [6.676, 9.743, 8.132], [6.801, 7.912, 6.39], [5.627, 1.62, 7.81], [6.175, 0.134, 5.733], [5.86, 4.492, 12.484], [0.434, 5.36, 7.133], [0.163, 8.031, 6.44], [10.143, 8.448, 9.623], [0.584, 9.272, 10.672], [8.092, 3.146, 12.756], [1.163, 9.8, 13.148], [0.928, 6.899, 7.346], [2.892, 5.455, 8.923], [7.207, 5.324, 6.408], [4.897, 0.638, 11.555], [2.104, 1.568, 10.38], [2.56, 3.093, 9.977], [1.352, 8.674, 19.163], [8.599, 5.24, 20.392], [1.572, 0.106, 22.539], [10.316, 8.212, 24.549], [5.028, 2.023, 19.211], [5.151, 0.194, 20.43], [3.319, 1.523, 23.023], [8.621, 6.092, 18.481], [10.332, 0.958, 20.918], [6.821, 0.153, 24.494], [3.849, 9.312, 19.817], [10.317, 6.772, 23.026], [8.584, 0.174, 13.246], [7.147, 2.568, 16.881], [6.961, 1.97, 18.737], [5.068, 7.886, 22.735], [1.441, 1.244, 18.723], [0.033, 2.176, 16.061], [6.179, 0.074, 14.985], [5.069, 9.359, 24.124], [8.58, 5.358, 22.54], [3.319, 0.154, 24.495], [8.566, 7.884, 22.738], [0.015, 2.483, 19.477], [5.635, 7.722, 18.02], [6.95, 1.416, 20.92], [6.815, 8.212, 24.552], [5.068, 2.638, 22.732], [6.82, 5.402, 24.494], [5.069, 4.109, 24.123], [1.563, 5.368, 20.414], [3.617, 6.567, 16.812], [10.322, 5.403, 24.499], [3.319, 5.404, 24.497], [3.32, 8.214, 24.55], [8.58, 0.106, 22.54], [1.571, 5.356, 22.54], [10.321, 0.152, 24.497], [10.021, 9.993, 14.43], [8.987, 3.339, 15.426], [8.569, 2.635, 22.737], [9.681, 8.07, 14.806], [0.374, 6.188, 16.222], [3.451, 3.18, 13.36], [1.568, 7.884, 22.739], [1.971, 3.555, 19.705], [3.088, 7.764, 18.694], [3.317, 6.774, 23.024], [6.816, 6.773, 23.026], [1.569, 9.359, 24.125], [8.894, 1.289, 18.936], [3.35, 1.221, 20.869], [5.084, 8.191, 14.442], [5.074, 0.11, 22.539], [10.321, 2.962, 24.547], [8.569, 9.358, 24.125], [6.817, 2.963, 24.548], [1.572, 2.635, 22.735], [1.571, 4.108, 24.124], [8.426, 10.486, 20.437], [3.321, 2.962, 24.549], [8.849, 8.785, 19.341], [3.19, 2.376, 18.572], [6.818, 1.525, 23.024], [2.898, 9.003, 17.004], [3.537, 10.406, 14.728], [8.572, 4.108, 24.124], [6.99, 8.033, 19.471], [6.639, 10.429, 18.87], [8.252, 4.438, 17.121], [10.32, 1.522, 23.023], [5.07, 5.359, 22.538], [7.049, 6.534, 20.78], [9.097, 0.617, 15.898], [7.818, 3.786, 19.203], [10.148, 3.395, 17.663], [3.097, 6.657, 20.67], [1.604, 3.195, 15.325], [7.498, 1.785, 14.828], [1.264, 5.015, 11.331], [10.196, 4.01, 20.701], [2.472, 5.07, 15.835], [1.789, 10.336, 20.378], [5.707, 6.665, 16.131], [3.282, 3.942, 17.301], [2.106, 1.506, 13.626], [10.368, 7.37, 18.452], [3.431, 1.149, 17.008], [0.02, 1.689, 13.981], [10.299, 6.546, 20.646], [6.295, 5.046, 17.102], [4.468, 6.756, 12.52], [9.56, 1.742, 12.039], [1.255, 0.33, 15.723], [6.694, 9.243, 20.983], [8.282, 5.994, 15.648], [4.704, 5.638, 14.556]]}, "structure_after_r2SCAN": {"cell_angstrom": [10.5, 10.5, 30.0], "elements": "O O O O O Si Si O Si Si Si Si O O O O O O Si O O O Si O Si Si O Si Si O O O O O O Si O O O O Si O O O O Si Si Si O O O Si Si Si O O O O O O O Si O O O Si O O Si Si O O Hf O O O Hf Hf O O O O Hf O O Hf O O Hf O Hf O O O Hf O O O O O Hf Hf O O O O O O O Hf O O O O O O O Hf Hf Hf Hf O O O O O Hf O O Hf Hf O O Hf Hf O O Hf Hf O Hf Hf O O O O O O O Pa O O Pa Lu Pa O Lu Lu O O O O Pa Lu O O O O", "tags": "000111011101001011000011101100111010001100010100101011000010011110001111122112112121112111222211122221122222211211121122211122222212112112111221111111111111111111111111", "positions_angstrom": [[0.65, 7.372, 8.901], [7.923, 1.244, 9.13], [8.606, 9.774, 6.117], [1.211, 1.701, 11.606], [3.013, 8.098, 11.799], [7.575, 6.794, 10.367], [7.054, 9.508, 6.56], [6.193, 7.165, 11.188], [8.248, 2.808, 9.436], [7.365, 4.089, 11.705], [3.577, 5.791, 7.492], [5.13, 9.682, 14.152], [9.646, 9.429, 8.425], [1.666, 3.479, 5.565], [8.834, 7.848, 10.397], [0.365, 2.667, 7.663], [2.449, 5.942, 13.569], [0.6, 7.292, 12.196], [6.63, 6.561, 7.295], [2.725, 1.775, 7.186], [2.504, 6.864, 6.893], [7.392, 6.573, 8.74], [9.835, 6.395, 14.972], [10.358, 5.459, 13.708], [5.13, 3.146, 13.196], [6.426, 0.661, 8.867], [5.667, 0.278, 10.186], [1.077, 5.83, 12.672], [10.016, 9.482, 6.856], [9.395, 3.806, 5.792], [9.586, 2.886, 10.258], [8.078, 5.467, 11.214], [5.135, 9.811, 12.532], [0.58, 0.2, 6.674], [5.596, 1.822, 12.313], [1.262, 1.297, 7.676], [8.175, 3.65, 8.105], [7.003, 2.709, 5.866], [6.974, 3.303, 10.343], [3.858, 5.226, 11.204], [0.353, 3.848, 6.516], [1.536, 0.612, 9.105], [5.041, 6.431, 7.584], [3.376, 0.769, 11.197], [3.737, 4.37, 6.746], [2.925, 10.234, 16.149], [5.783, 1.675, 6.175], [3.136, 2.977, 6.181], [5.928, 2.925, 14.581], [4.432, 2.27, 5.448], [1.927, 5.822, 18.277], [7.929, 3.869, 6.519], [2.629, 4.643, 10.314], [1.467, 8.618, 11.91], [6.676, 9.743, 8.132], [6.801, 7.912, 6.39], [5.627, 1.62, 7.81], [6.175, 0.134, 5.733], [5.925, 4.419, 12.452], [0.434, 5.36, 7.133], [0.163, 8.031, 6.44], [10.14, 8.437, 9.617], [0.604, 9.241, 10.662], [8.159, 3.09, 12.723], [1.274, 9.73, 13.085], [0.928, 6.899, 7.346], [2.892, 5.455, 8.923], [7.207, 5.324, 6.408], [4.947, 0.567, 11.55], [2.176, 1.547, 10.351], [2.673, 3.046, 9.924], [1.684, 8.34, 19.107], [8.925, 4.982, 20.258], [1.94, -0.175, 22.363], [10.684, 7.93, 24.373], [5.373, 1.684, 19.008], [5.514, -0.097, 20.26], [3.687, 1.241, 22.847], [8.828, 5.943, 18.376], [10.689, 0.697, 20.742], [7.188, -0.129, 24.318], [4.196, 9.048, 19.643], [10.685, 6.49, 22.85], [8.68, 0.13, 13.176], [7.339, 2.402, 16.769], [7.312, 1.703, 18.6], [5.435, 7.604, 22.56], [1.787, 0.989, 18.573], [0.18, 2.08, 15.957], [6.287, 0.001, 14.885], [5.436, 9.078, 23.948], [8.947, 5.076, 22.364], [3.686, -0.128, 24.319], [8.933, 7.602, 22.562], [0.37, 2.23, 19.331], [5.956, 7.521, 17.878], [7.308, 1.147, 20.741], [7.182, 7.93, 24.376], [5.436, 2.356, 22.556], [7.188, 5.12, 24.319], [5.436, 3.827, 23.947], [1.877, 5.09, 20.236], [3.924, 6.397, 16.778], [10.689, 5.121, 24.323], [3.686, 5.122, 24.321], [3.687, 7.932, 24.374], [8.947, -0.176, 22.364], [1.938, 5.074, 22.364], [10.688, -0.13, 24.321], [10.123, 9.92, 14.334], [9.129, 3.25, 15.353], [8.936, 2.353, 22.561], [9.759, 8.001, 14.711], [0.445, 6.16, 16.166], [3.555, 3.083, 13.28], [1.936, 7.603, 22.563], [2.308, 3.286, 19.558], [3.426, 7.512, 18.581], [3.685, 6.492, 22.848], [7.184, 6.491, 22.85], [1.936, 9.077, 23.949], [9.253, 1.058, 18.756], [3.716, 0.956, 20.687], [5.284, 8.071, 14.346], [5.441, -0.172, 22.363], [10.688, 2.68, 24.371], [8.937, 9.076, 23.949], [7.184, 2.682, 24.372], [1.939, 2.353, 22.559], [1.939, 3.826, 23.948], [8.791, 10.223, 20.264], [3.688, 2.681, 24.373], [9.221, 8.55, 19.172], [3.54, 2.107, 18.431], [7.185, 1.243, 22.848], [3.054, 8.835, 16.879], [3.639, 10.22, 14.591], [8.94, 3.826, 23.948], [7.377, 7.742, 19.299], [7.029, 10.15, 18.703], [8.412, 4.276, 17.044], [10.688, 1.24, 22.847], [5.437, 5.077, 22.362], [7.387, 6.275, 20.65], [9.219, 0.539, 15.783], [8.08, 3.569, 19.065], [10.399, 3.262, 17.582], [3.429, 6.365, 20.414], [1.72, 3.194, 15.299], [7.616, 1.699, 14.723], [1.339, 4.938, 11.307], [10.531, 3.748, 20.546], [2.542, 4.98, 16.008], [2.138, 10.076, 20.214], [5.967, 6.518, 15.999], [3.548, 3.721, 17.179], [2.234, 1.405, 13.534], [10.666, 7.135, 18.294], [3.701, 0.961, 16.813], [0.148, 1.615, 13.903], [10.636, 6.266, 20.457], [6.486, 4.882, 16.995], [4.498, 6.654, 12.528], [9.649, 1.693, 11.961], [1.403, 0.232, 15.65], [7.082, 8.962, 20.803], [8.376, 5.916, 15.558], [4.863, 5.582, 14.473]]}, "run_times": ["melt and quench of 2 cells with the learned potential PET-MAD, 64 runs (168 atoms): 2,762 to 5,632 s each on 4 vCPUs (AMD EPYC, Intel Xeon).", "r²SCAN relaxation, 128 runs (168 atoms): 359 to 2,607 s each on 16 vCPUs (AMD EPYC, Intel Xeon).", "HSE06 single point, 4 runs (168 atoms): 468 to 1,078 s each on 16 vCPUs (AMD EPYC, Intel Xeon)."]}